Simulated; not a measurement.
{"formula": "Cu2P2O7", "space_group": "C2/c", "property": "Bader charges", "method": {"name": "r²SCAN, with Bader's analysis of the density", "program": "our DFT code", "known_error": "In our tests on over 100 crystals, our DFT code's and VASP's mean charges of an element differed by 0.01 e in the median, and by about 0.3 e at most, in perchlorates, where our DFT code's match a calculation with all the electrons."}, "notes": ["Sites are numbered by element in the order of the structure's list, and are given only where an element's atoms differ by 0.05 e or more.", "A Bader charge is not an oxidation state: in a salt it's usually smaller, and in an alloy it also counts how the atoms share the space.", "Our own script averages the atoms' charges, and gives any maximum of the density on a bond between two like atoms of a non-metal or metalloid to those atoms.", "The remaining notes are on the crystal's structure and ground state.", "r²SCAN can choose the wrong magnetic order, or give one to a crystal that really has none."], "caution": "The crystal's structure or ground state is in some doubt; see the notes after the results.", "values": {"mean_charges_e": {"Cu": 1.33, "P": 3.89, "O": -1.49}, "charges_of_unlike_sites_e": {"O1": -1.62, "O2": -1.44, "O3": -1.49, "O4": -1.47}, "mean_basin_volumes_Å3": {"Cu": 10.2, "P": 2.8, "O": 13.9}}, "structure": {"cell": {"a": 7.037, "b": 8.11, "c": 9.226, "beta": 110.74}, "sites": [["Cu", "8f", 0.0247, 0.1867, 0.4913], ["P", "8f", 0.1924, 0.4883, 0.7068], ["O", "4e", 0, 0.5606, 0.25], ["O", "8f", 0.1279, 0.0009, 0.1369], ["O", "8f", 0.1633, 0.3515, 0.1206], ["O", "8f", 0.2233, 0.3427, 0.6138]], "relaxed_in": "r²SCAN", "starting_structure": "a measured one from the Crystallography Open Database"}, "ground_state": {"method": "r²SCAN", "program": "our DFT code", "energy_above_hull_meV_per_atom": 0, "magnetic_order": "antiferromagnetic"}, "notes_on_the_results": {"notes": ["The remaining notes are on the crystal's structure and ground state.", "Without a U, the gap in r²SCAN of a compound with moments on an open d shell can be several times too narrow."]}, "run_times": {"this_property": ["Our DFT code, r²SCAN single point with Bader charges (44 atoms, 90 k-points, spin-polarised): 78 s on 16 vCPUs (AMD EPYC)."]}}